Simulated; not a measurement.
{"formula": "VTeS", "space_group": "C2/m", "property": "magnetic ordering temperature, exchange couplings and magnons", "method": {"name": "r²SCAN linear response, with a classical Monte Carlo", "program": "The DFT code and UppASD 6.0.2"}, "notes": ["The spins are turned slightly, with all the electrons free to relax, and the energy is mapped on E = −Σ J e·e over pairs of unit vectors, so a positive J favours parallel spins.", "The response is on a k-mesh of 320 points, with 132 empty bands and a smearing of 0.1 eV.", "The model leaves out anisotropy, which can hold a collinear order against a small gain.", "The Curie–Weiss temperature is much rougher than an ordering temperature, and can have the wrong sign where couplings compete.", "A coupling's neighbours are the number of such pairs that an atom of its first site has, on average.", "The values leave out spin–orbit coupling.", "The remaining notes are on the crystal's structure and ground state.", "Without a U, r²SCAN+rVV10 can turn an insulating sulfide or selenide with moments into a metal, as r²SCAN did GaV₄S₈ in our tests, though most such metals had no gap in HSE06 either.", "r²SCAN+rVV10 can give a metal moments that are too large, or that the real one lacks, and can choose the wrong order."], "caution": "Some of these results are doubtful; see the notes after them.", "structure": {"cell": {"a": 13.673, "b": 3.306, "c": 6.395, "beta": 115.67}, "sites": [["V", "4i", 0.2454, 0, 0.1932], ["Te", "4i", 0.123, 0, 0.4496], ["S", "4i", 0.3709, 0, 0.0377]], "relaxed_in": "r²SCAN+rVV10", "starting_structure": "a calculated one from the Alexandria database"}, "values": {"neel_temperature_K": null, "mean_field_temperature_K": null, "curie_weiss_temperature_K": 410, "model_keeps_the_order": false, "magnon_bandwidth_meV": null, "mean_spins_with_what_they_induce_μB": {"V": 1.37}, "chief_couplings": [{"pair": "V–V", "distance_Å": 3.02, "neighbours": 2, "spins": "parallel", "J_meV": 46.8}, {"pair": "V–V", "distance_Å": 3.31, "neighbours": 2, "spins": "parallel", "J_meV": -3.8}, {"pair": "V–V", "distance_Å": 4.21, "neighbours": 2, "spins": "parallel", "J_meV": 12.7}, {"pair": "V–V", "distance_Å": 5.57, "neighbours": 2, "spins": "parallel", "J_meV": -3.7}, {"pair": "V–V", "distance_Å": 6.29, "neighbours": 2, "spins": "parallel", "J_meV": 5.5}, {"pair": "V–V", "distance_Å": 6.61, "neighbours": 2, "spins": "parallel", "J_meV": -5.4}, {"pair": "V–V", "distance_Å": 9.12, "neighbours": 2, "spins": "parallel", "J_meV": 2.2}, {"pair": "V–V", "distance_Å": 9.12, "neighbours": 1, "spins": "opposed", "J_meV": -1.6}, {"pair": "V–V", "distance_Å": 9.12, "neighbours": 2, "spins": "opposed", "J_meV": -0.1}, {"pair": "V–V", "distance_Å": 10.21, "neighbours": 2, "spins": "parallel", "J_meV": 3.6}]}, "ground_state": {"method": "r²SCAN+rVV10", "program": "dft", "energy_above_hull_meV_per_atom": 105, "magnetic_order": "antiferromagnetic", "kind_of_order_is_decided_in_this_method": false}, "notes_on_the_results": {"notes": ["In this calculation it is a metal. The moment on Te (0.11 μB) counts as induced, and not as a spin.", "All of one atom's couplings add up to: V +106 meV. In such a sum each counts as positive where it favours this order. The model fades them out between 7 and 14 Å, and each sum is of the faded ones, though the chief couplings are given whole. In the model, parallel spins lie 0.13 meV per spin below this order, with the structure held.", "Cooled in UppASD, the model ends in a spiral or canted state, 4.9 meV per spin below this order. That gain is 8.5% of the cooled state's energy. In that state the V–V pairs at 3.02 Å that are parallel in this order have a mean cosine of +0.90, and the V–V pairs at 6.61 Å that are parallel in this order have a mean cosine of −0.22.", "In a classical Monte Carlo (UppASD) the cooled state orders at 169 K, against 446 K in mean field. Since that state isn't the collinear order that was calculated, neither of its temperatures is given as a value. Couplings from small turns may not hold so far from the calculated order, so they suggest only that turning some spins would lower it. In one direction its order has next to no stiffness, since its layers or chains are hardly coupled or since couplings cancel, and a lone layer or chain of such spins never quite orders. So the Monte Carlo's figure is only an estimate: the temperature at which the order spreads across the finite sample that was simulated, or across one of its layers. Whether and where the real crystal orders would depend on its anisotropy and on quantum fluctuations, which are left out.", "The remaining notes are on the crystal's structure and ground state.", "The magnetic order is undecided, since the lowest states are too close to rank with confidence."]}, "run_times": {"this_property": ["r²SCAN single point (12 atoms, 70 k-points, spin-polarised, light settings): 13 s on 4 vCPUs (AMD EPYC).", "r²SCAN single point with exchange couplings (12 atoms, 320 k-points, spin-polarised): 36 min on 16 vCPUs (AMD EPYC).", "UppASD, classical Heisenberg Monte Carlo temperature scan with the model's ground state (4 spins and 360 couplings per cell, supercells of some thousands of spins): 55 s on 16 vCPUs (AMD EPYC).", "Together these used 9.8 vCPU-hours."]}}